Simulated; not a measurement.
{"formula": "K3NaAg2H6", "space_group": "P-3m1", "property": "relaxed structure and formation energy", "method": {"name": "r²SCAN", "program": "dft", "known_error": "On compounds other than oxides and halides in our tests, it missed measured formation enthalpies by 0.06 eV per atom and volumes by 1.6% on average. Its competing phases and elements may have used any of our builds. Put on one zero, their energies agreed within 0.13 meV per atom in nine of ten, but about one magnetic run in fifty ended in another state."}, "notes": ["A learned potential took the relaxation's first steps, and DFT finished it. No distortion of lower symmetry was looked for, except any that an order of spins or orbitals brings, so the crystal may be unstable against one.", "The hull is built from a list of measured and predicted phases of these elements, in the same method. Most of those were relaxed by a learned potential and then loosely by DFT, which in a few left the potential's cell as it was.", "In our tests the cohesive energies of 22 transition metals missed by 0.4 eV per atom on average, and a compound carries its elements' errors in proportion.", "The formation energy leaves out zero-point energy, which matters with so much hydrogen.", "A label such as K1 counts that element's sites, in the structure's order.", "The formation energy is relative to bcc K, bcc Na, fcc Ag and H₂ molecules.", "Our list of phases has no other structure of this formula, so none was compared.", "The gap in r²SCAN is typically 20 to 30% too narrow, by our tests."], "values": {"formation_energy_eV_per_atom": -0.158, "energy_above_hull_meV_per_atom": 47, "cohesive_energy_eV_per_atom": 2.11, "band_gap_eV": 2.1, "gap_is_direct": false, "least_direct_gap_eV": 2.23, "density_g_per_cm3": 2.61, "volume_Å3_per_atom": 19.19, "magnetic_order": "none", "dimensions_of_bonding": 3, "is_polar": false, "nearest_neighbours_Å": {"Ag–H": 1.76, "Na–H": 2.38, "K–H": 2.64}, "neighbours": {"K1": "6 H at 2.64 Å", "K2": "9 H (6 at 3.07 and 3 at 3.56 Å) and 4 Ag (1 at 3.17 and 3 at 3.54 Å)", "Na": "6 H at 2.38 Å [NaH₆ octahedron, angles 81 to 99°]", "Ag": "3 H at 1.76 Å [AgH₃ trigonal plane]", "H": "1 Ag at 1.76 Å, 1 Na at 2.38 Å and 4 K (1 at 2.64, 2 at 3.07 and 1 at 3.56 Å)"}, "shortest_distances_of_other_pairs_Å": {"K–Na": 3.54, "Na–Ag": 3.91}, "lowest_mixture_of_other_formulas": [{"formula": "K2AgH3", "space_group": "Cmce", "share_of_atoms": 0.75, "formation_energy_eV_per_atom": -0.209, "structure_is_by_analogy": true}, {"formula": "NaH", "space_group": "Fm-3m", "share_of_atoms": 0.167, "formation_energy_eV_per_atom": -0.288, "structure_is_from": "the Materials Project"}, {"formula": "Ag", "share_of_atoms": 0.042}, {"formula": "H2", "share_of_atoms": 0.042}], "energy_above_that_mixture_meV_per_atom": 47}, "structure": {"cell": {"a": 6.131, "c": 7.074}, "sites": [["K", "1a", 0, 0, 0], ["K", "2d", "1/3", "2/3", 0.2861], ["Na", "1b", 0, 0, 0.5], ["Ag", "2d", "1/3", "2/3", 0.7347], ["H", "6i", 0.1676, 0.8324, 0.7234]], "relaxed_in": "r²SCAN", "before_relaxation": {"source": "a calculated one from the Alexandria database", "space_group": "P-3m1", "cell": {"a": 6.123, "c": 7.093}, "sites": [["K", "1a", 0, 0, 0], ["K", "2d", "1/3", "2/3", 0.2812], ["Na", "1b", 0, 0, 0.5], ["Ag", "2d", "1/3", "2/3", 0.7359], ["H", "6i", 0.166, 0.834, 0.7249]]}}, "notes_on_the_results": {"notes": ["Through its 6 H, Na shares corners with 6 Ag. Through its 3 H, Ag shares corners with 3 Na. That count leaves out K.", "No moments survive from a start with parallel spins.", "The band gap is indirect, from a point near k = (0.33, 0, 0.17) to Γ. The least direct gap lies at Γ. Here k is in the reciprocal axes of the conventional cell."]}, "run_times": {"relaxation_and_ground_state": ["The learned potential PET-MAD, first guess at the structure, which DFT may not use (12 atoms): 11 s on 4 vCPUs (AMD EPYC).", "r²SCAN single point, 2 runs (12 atoms): 18 s (180 k-points) and 21 s (4×4×4 k-mesh, spin-polarised) on 4 vCPUs (Intel Xeon).", "r²SCAN relaxation (12 atoms, 4×4×4 k-mesh, 7 steps): 15 s on 4 vCPUs (Intel Xeon).", "r²SCAN single point with band energies, 2 runs (12 atoms, 4×4×4 k-mesh): 14 s (bands at 15 k-points) and 16 s (bands at 39 k-points) on 4 vCPUs (Intel Xeon).", "Together these used 6.3 vCPU-minutes."]}}